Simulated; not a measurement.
{"formula": "C18H16N2O4", "space_group": "P-1", "property": "relaxed structure and formation energy", "method": {"name": "r²SCAN+rVV10", "program": "dft", "known_error": "On molecular and organic crystals with hydrogen in our tests, none with a Hubbard U, it put 14 formation energies 0.1 eV per atom below their measured enthalpies, and made volumes 5% too small, on average. Its competing phases and elements may have used any of our builds. Put on one zero, their energies agreed within 0.13 meV per atom in nine of ten, but about one magnetic run in fifty ended in another state."}, "notes": ["The hull is built from a list of measured and predicted phases of these elements, in the same method. Most of those were relaxed by a learned potential and then loosely by DFT, which in a few left the potential's cell as it was.", "The formation energy leaves out zero-point energy, which matters with so much hydrogen.", "The cohesive energy is relative to free atoms, and not to free molecules.", "An organic compound can lie far above the hull and still keep, since its bonds change only over high barriers.", "The groups are judged by their atoms' distances, and leave out bonds to metals.", "A label such as C1 counts that element's sites, in the structure's order.", "The formation energy is relative to graphite, H₂ molecules, O₂ molecules and N₂ molecules.", "Our list of phases has no other structure of this formula, so none was compared.", "In a crystal of molecules, the gap in r²SCAN+rVV10 was typically 35 to 45% narrower than by G₀W₀ in our tests."], "structure": {"cell": {"a": 5.744, "b": 7.745, "c": 8.675, "alpha": 81.66, "beta": 76.45, "gamma": 78.28}, "sites": [["C", "2i", 0.0209, 0.4375, 0.4496], ["C", "2i", 0.0688, 0.1416, 0.7716], ["C", "2i", 0.2346, 0.4034, 0.3227], ["C", "2i", 0.2441, 0.279, 0.2183], ["C", "2i", 0.3206, 0.0964, 0.6809], ["C", "2i", 0.363, 0.5619, 0.8203], ["C", "2i", 0.3768, 0.0207, 0.5438], ["C", "2i", 0.4381, 0.4856, 0.2995], ["C", "2i", 0.4505, 0.2406, 0.1007], ["H", "2i", 0.1104, 0.6493, 0.5379], ["H", "2i", 0.095, 0.2084, 0.2311], ["H", "2i", 0.1184, 0.7434, 0.0362], ["H", "2i", 0.204, 0.4995, 0.8412], ["H", "2i", 0.2332, 0.99, 0.4951], ["H", "2i", 0.4636, 0.127, 0.7295], ["H", "2i", 0.4433, 0.5852, 0.3737], ["H", "2i", 0.4615, 0.1455, 0.018], ["O", "2i", 0.06, 0.2215, 0.898], ["O", "2i", 0.1106, 0.8903, 0.2653], ["N", "2i", 0.355, 0.6833, 0.9178]], "relaxed_in": "r²SCAN+rVV10", "before_relaxation": {"source": "a measured one from the Crystallography Open Database", "space_group": "P-1", "cell": {"a": 5.741, "b": 8.219, "c": 8.838, "alpha": 83.59, "beta": 75.06, "gamma": 80.87}, "sites": [["C", "2i", 0.0187, 0.4402, 0.4531], ["C", "2i", 0.0698, 0.1415, 0.7692], ["C", "2i", 0.2352, 0.4022, 0.3246], ["C", "2i", 0.243, 0.2762, 0.2298], ["C", "2i", 0.3218, 0.0977, 0.6778], ["C", "2i", 0.365, 0.5639, 0.8284], ["C", "2i", 0.376, 0.0219, 0.5458], ["C", "2i", 0.4385, 0.483, 0.2916], ["C", "2i", 0.4468, 0.2374, 0.1118], ["H", "2i", 0.097, 0.637, 0.528], ["H", "2i", 0.105, 0.21, 0.25], ["H", "2i", 0.116, 0.752, 0.055], ["H", "2i", 0.224, 0.51, 0.853], ["H", "2i", 0.242, 0.99, 0.504], ["H", "2i", 0.445, 0.13, 0.714], ["H", "2i", 0.446, 0.571, 0.349], ["H", "2i", 0.455, 0.147, 0.044], ["O", "2i", 0.0605, 0.2248, 0.8894], ["O", "2i", 0.1076, 0.8922, 0.2631], ["N", "2i", 0.3574, 0.6855, 0.9179]]}}, "values": {"formation_energy_eV_per_atom": -0.199, "energy_above_hull_meV_per_atom": 213, "cohesive_energy_eV_per_atom": 5.13, "band_gap_eV": 2.71, "gap_is_direct": false, "least_direct_gap_eV": 2.81, "density_g_per_cm3": 1.47, "volume_Å3_per_atom": 9.14, "magnetic_order": "none", "covalent_groups_of_non_metals_per_formula_unit": {"C12H10N2": 1, "C6H6O4": 1}, "dimensions_of_bonding": 0, "is_polar": false, "nearest_neighbours_Å": {"H–O": 1.05, "C–H": 1.08, "C–O": 1.23, "C–N": 1.33, "C–C": 1.34}, "neighbours": {"C1, C4, C5, C7 and C8": "1 H at 1.08 to 1.09 Å and 2 C at 1.34 to 1.47 Å (C–C–C 119 to 125°)", "C2": "2 O at 1.23 and 1.32 Å (124° apart) and 1 C at 1.47 Å", "C3": "3 C (2 at 1.40 and 1 at 1.45 Å)", "C6 and C9": "1 H at 1.08 Å, 1 N at 1.33 to 1.34 Å and 1 C at 1.38 Å (N–C–C 123°)", "H1, H2, H4, H5, H6, H7 and H8": "1 C at 1.08 to 1.09 Å", "H3": "1 O at 1.05 Å, facing 1 N at 1.53 Å (O–H···N 169°)", "O1": "1 H at 1.05 Å and 1 C at 1.32 Å", "O2": "1 C at 1.23 Å", "N": "2 C at 1.33 and 1.34 Å (118° apart)"}, "lowest_mixture_of_other_formulas": [{"formula": "C", "share_of_atoms": 0.438}, {"formula": "NH3·H2O", "space_group": "Pbca", "share_of_atoms": 0.35, "formation_energy_eV_per_atom": -0.675}, {"formula": "H2O", "space_group": "R-3", "share_of_atoms": 0.15, "formation_energy_eV_per_atom": -1.067, "structure_is_from": "the Materials Project"}, {"formula": "CH4", "space_group": "I-43m", "share_of_atoms": 0.062, "formation_energy_eV_per_atom": -0.258, "structure_is_from": "the Materials Project"}], "energy_above_that_mixture_meV_per_atom": 213}, "measured": ["Measured at an unlisted temperature: a = 5.741 Å, b = 8.219 Å, c = 8.838 Å, α = 83.59°, β = 75.06° and γ = 80.87° (Tsaggeos et al., Crystal Growth & Design, 2012; COD 4505867). The relaxed volume is 7.9% smaller. In the measured cell, the relaxed fractional coordinates put every atom but H within 0.10 Å of its measured place, and every H within 0.26 Å. A measured place of H is often rough, above all where it was found with X-rays, which hardly see H and put it too near the atom that it is bonded to.", "Measured: volume 9.92 Å³/atom (293 K, diffraction)."], "notes_on_the_results": {"notes": ["DFT reaches this structure both by itself and after a learned potential has taken the relaxation's first steps. No distortion of lower symmetry was looked for, except any that an order of spins or orbitals brings, so the crystal may be unstable against one.", "Its volume ends 8% smaller than in the measured structure from which it began. The calculation leaves out thermal and zero-point expansion.", "The strongest bonds, judged by their lengths, form separate C₁₂H₁₀N₂ and C₆H₆O₄ groups, and the shortest contact between those is H–N at 1.53 Å. Between atoms other than H it is O–N at 2.57 Å.", "No moments survive from a start with parallel spins.", "The band gap is indirect, from the zone-boundary point k = (0.5, 0, 0) to the zone-boundary point k = (0, 0, 0.5). The least direct gap lies at a point near k = (−0.05, 0.29, 0.41). Here k is in the reciprocal axes of the conventional cell."]}, "run_times": {"relaxation_and_ground_state": ["The learned potential PET-MAD, first guess at the structure, which DFT may not use (40 atoms): 32 s on 4 vCPUs (AMD EPYC).", "r²SCAN+rVV10 single point, 2 runs (40 atoms, 32 k-points, spin-polarised): 8 to 12 s each on 16 vCPUs (AMD EPYC).", "r²SCAN+rVV10 relaxation, 5 runs (40 atoms): from 8 s (32 k-points, 2 steps) to 29 s (32 k-points, 15 steps) on 16 vCPUs (AMD EPYC), summing to 78 s.", "r²SCAN+rVV10 single point with band energies, 3 runs (40 atoms, 32 k-points): from 8 s (bands at 30 k-points) to 9 s (bands at 55 k-points) on 16 vCPUs (AMD EPYC), summing to 26 s.", "Together these used 35 vCPU-minutes."]}}